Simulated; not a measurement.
{"reaction": "Mn(dmamp)2 → Mn(dmamp) + dmamp", "what": "Loss of dmamp from bis(1-dimethylamino-2-methyl-2-propoxo)manganese as a radical, in the gas", "ligands": {"dmamp": "1-dimethylamino-2-methyl-2-propoxo"}, "about": "Each species is calculated as one uncharged molecule in vacuum, in its lowest form found, whatever its form in a real solid, liquid or vapour. Molecules are chosen to fill series, and some have never been made.", "series": ["Loss of dmamp from M(dmamp)2 as a radical, in the gas", "Loss of X from MnX2 as a radical, in the gas"], "method": {"program": "The DFT code, in Gaussian basis sets, with all electrons and scalar relativity (X2C).", "structures": "Shapes, conformers and spins were searched with the learned potential OrbMol-v2. The lowest few of each spin were then relaxed in PBE0-D3(BJ), which also gave the harmonic vibrations. That used x2c-TZVPPall on C and H, and the energies' basis on other atoms.", "energies": "Single points on those structures, each with a search for lower electronic states, in x2c-TZVPPall (quadruple zeta from K on) with added diffuse functions, and with no counterpoise correction. Open shells are unrestricted, and so is a singlet where that lowers it. Each species has the spin that is lowest in ωB97M-V, which is the main method. ωB97M(2) is a double hybrid. Its second-order term can fail badly for a partly filled d shell, above all in the first row.", "thermal_terms": "An ideal gas at 1 bar, of rigid rotors with PBE0-D3(BJ)'s unscaled harmonic vibrations. The entropy of modes under about 100 cm⁻¹ is damped by Grimme's formula. Only one conformer counts, so entropies and free energies of floppy molecules are rough. All the methods share these terms, and the spin–orbit shift.", "charges_and_bond_orders": "Intrinsic charges and spin populations come from the DFT code's own form of intrinsic atomic orbitals, and bond orders are Wiberg–Mayer indices in similar orbitals.", "spin_orbit_coupling": "Only degenerate radicals' first-order lowering is counted, from their PBE0 orbitals, or for a free atom from the DFT code's built-in PBE atom."}, "check_against_measurements": "This reaction counts as unchecked, as the check had too few cases like it. On 30 measured transition metals' bond enthalpies (nearly all to F, Cl or methyl, and none of them to Zr or Hf), ωB97M-V is off by a mean of 18 kJ/mol (4.8%), and passes the marks that were set beforehand.", "check_of_the_search": "Of 139 random reactions that were searched again, with 2.5 times the effort and other random starts, 0 of 263 species and 2 of 32 saddles came out over 4 kJ/mol lower. The largest fall in a barrier was 41 kJ/mol (13%). The reaction enthalpies moved by a mean of 0.1 kJ/mol (0.04%). That leaves out 1 whose repeat hadn't ended.", "doubts": ["Some of these results are doubtful; see the notes after them."], "products_less_reactants": {"enthalpy_at_298_K_kJ_per_mol": {"ωB97M-V": 442.4, "PBE0-D3(BJ)": 403.1, "r²SCAN-D4": 387.1, "ωB97M(2)": 432.0}, "agreement": "The 4 values agree on its sign. They span 55 kJ/mol, or 12% of ωB97M-V's.", "its_parts_kJ_per_mol": {"ωB97M-V electronic energy": 451.8, "spin–orbit shift": 0.0, "PBE0-D3(BJ) zero-point energy": -10.1, "heating to 298 K": 0.7}, "PBE0-D3(BJ)_entropy_at_298_K_J_per_mol_K": 225, "ωB97M-V_Gibbs_energy_at_1_bar_kJ_per_mol": {"298 K": 375, "500 K": 327, "700 K": 279}, "D3(BJ)_dispersion's_part_of_PBE0's_value_kJ_per_mol": 29.4}, "the_broken_bond_in_PBE0-D3(BJ)": {"ligand": "dmamp", "binds": "by 2 of its 2 possible donor atoms", "distances_Å": {"Mn–O": 1.911, "Mn–N": 2.328}, "sum_of_those_bonds'_orders": 0.63, "ligand's_intrinsic_charge_e": -0.65, "ligand's_Bader_charge_e": -0.71, "electronic_energy_to_part_the_unrelaxed_fragments_kJ_per_mol": 450, "their_relaxation_afterwards_kJ_per_mol": {"the rest": -1, "the ligand": -37}}, "ceilings_on_the_rate": {"method": "A rough ceiling, as no path was searched: the equilibrium constant, times the rate at which the two products would rejoin if every collision of hard spheres 5 Å across did so, and at most kT/h. A barrier to rejoining, a change of spin or the need to line up makes the real rate lower, perhaps by powers of ten. It's the forward rate alone, in the high-pressure limit, so a small molecule at a reactor's pressure can be far slower, and a surface far faster. The rates aren't checked against measurements, and an error of 10 kJ/mol changes one 8-fold at 300 °C. The methods share their entropies, whose error can be tenfold too, and isn't in the spread.", "200 °C": {"log10_of_the_rate_per_s": {"ωB97M-V": -27.2, "PBE0-D3(BJ)": -22.8, "r²SCAN-D4": -21.1, "ωB97M(2)": -26.0}, "spread_across_methods_in_powers_of_ten": 6.1, "in_ωB97M-V": {"set_by": "the products' parting", "ΔH_kJ_per_mol": 441, "log10_of_the_prefactor_of_exp(−ΔH/RT)_per_s": 21.5}}, "300 °C": {"log10_of_the_rate_per_s": {"ωB97M-V": -18.6, "PBE0-D3(BJ)": -15.0, "r²SCAN-D4": -13.6, "ωB97M(2)": -17.7}, "spread_across_methods_in_powers_of_ten": 5.0, "in_ωB97M-V": {"set_by": "the products' parting", "ΔH_kJ_per_mol": 440, "log10_of_the_prefactor_of_exp(−ΔH/RT)_per_s": 21.5}}, "400 °C": {"log10_of_the_rate_per_s": {"ωB97M-V": -12.6, "PBE0-D3(BJ)": -9.5, "r²SCAN-D4": -8.3, "ωB97M(2)": -11.8}, "spread_across_methods_in_powers_of_ten": 4.3, "in_ωB97M-V": {"set_by": "the products' parting", "ΔH_kJ_per_mol": 438, "log10_of_the_prefactor_of_exp(−ΔH/RT)_per_s": 21.4}}}, "species": [{"species": "Mn(dmamp)2", "name": "bis(1-dimethylamino-2-methyl-2-propoxo)manganese", "formula": "C12H28MnN2O2", "spin": "sextet", "⟨S²⟩_in_ωB97M-V": 8.759, "spins_tried": ["doublet", "quartet", "sextet"], "electronic_energies_of_other_low_spins_over_this_one_kJ_per_mol": {"quartet": {"ωB97M-V": 55.7, "PBE0-D3(BJ)": 67.8, "r²SCAN-D4": 33.9, "ωB97M(2)": 35.7}}, "starts_relaxed": {"by the learned potential": 74, "by DFT, until clearly higher": 7}, "in_PBE0-D3(BJ)": {"bonds_to_the_centre": [{"ligand": "dmamp", "count": 2, "binds": "by 2 of its 2 possible donor atoms", "distances_Å": {"Mn–O": 1.911, "Mn–N": 2.328}, "sum_of_those_bonds'_orders": 0.63, "ligand's_intrinsic_charge_e": -0.65}], "angles_degrees": {"N–Mn–N": [118], "N–Mn–O": [82, 109], "O–Mn–O": [158]}, "centre's_charge_e": {"intrinsic": 1.3, "Bader": 1.41}, "centre's_intrinsic_spin_population": 4.76, "dipole_moment_D": 3.81, "highest_filled_level_eV": -4.9, "orbital_gap_eV": 4.53, "zero_point_energy_kJ_per_mol": 1047.8, "entropy_at_298_K_J_per_mol_K": 639, "strongest_harmonic_infrared_bands_[cm⁻¹,km/mol]": [[639, 140], [1235, 138], [2992, 158], [3002, 195], [3117, 163]], "atoms_Å": "Mn 0.000 0.000 0.000; O -0.897 -1.649 0.358; C -1.011 -2.575 -0.666; C -1.050 -3.986 -0.083; C -2.312 -2.336 -1.440; C 0.241 -2.501 -1.571; N 0.636 -1.130 -1.933; C 2.088 -1.002 -2.022; C 0.045 -0.695 -3.190; H -1.113 -4.754 -0.860; H -1.918 -4.082 0.570; H -0.155 -4.164 0.516; H -2.412 -2.989 -2.312; H -3.155 -2.518 -0.773; H -2.384 -1.298 -1.770; H 0.131 -3.119 -2.473; H 1.060 -2.921 -0.985; H 2.544 -1.281 -1.073; H 2.502 -1.641 -2.815; H 2.349 0.036 -2.227; H 0.402 -1.310 -4.029; H -1.038 -0.766 -3.153; H 0.321 0.342 -3.386; O 1.177 1.480 0.277; C 0.713 2.754 -0.007; C 1.408 3.769 0.898; C 1.031 3.109 -1.464; C -0.798 2.836 0.308; N -1.579 1.699 -0.204; C -2.127 1.952 -1.529; C -2.671 1.353 0.702; H 2.482 3.741 0.713; H 1.239 3.509 1.945; H 1.052 4.789 0.726; H 0.659 2.340 -2.143; H 2.114 3.147 -1.587; H 0.614 4.074 -1.764; H -0.880 2.810 1.397; H -1.236 3.785 -0.031; H -2.646 1.063 -1.888; H -1.337 2.201 -2.232; H -2.844 2.785 -1.508; H -3.187 0.469 0.327; H -3.392 2.177 0.799; H -2.274 1.116 1.688"}}, {"species": "Mn(dmamp)", "name": "(1-dimethylamino-2-methyl-2-propoxo)manganese", "formula": "C6H14MnNO", "spin": "septet", "⟨S²⟩_in_ωB97M-V": 12.003, "spins_tried": ["singlet", "triplet", "quintet", "septet"], "electronic_energies_of_other_low_spins_over_this_one_kJ_per_mol": {"broken-symmetry quintet (a mixture of spins, with ⟨S²⟩ = 6.85 in ωB97M-V)": {"ωB97M-V": 28.4, "PBE0-D3(BJ)": 61.8, "r²SCAN-D4": 71.9, "ωB97M(2)": 61.2}}, "starts_relaxed": {"by the learned potential": 48, "by DFT, until clearly higher": 4}, "in_PBE0-D3(BJ)": {"bonds_to_the_centre": [{"ligand": "dmamp", "count": 1, "binds": "by 2 of its 2 possible donor atoms", "distances_Å": {"Mn–O": 1.903, "Mn–N": 2.318}, "sum_of_those_bonds'_orders": 0.65, "ligand's_intrinsic_charge_e": -0.73}], "angles_degrees": {"N–Mn–O": [81]}, "centre's_charge_e": {"intrinsic": 0.73, "Bader": 0.7}, "centre's_intrinsic_spin_population": 5.7, "dipole_moment_D": 4.2, "highest_filled_level_eV": -4.38, "orbital_gap_eV": 3.24, "zero_point_energy_kJ_per_mol": 523.6, "entropy_at_298_K_J_per_mol_K": 452, "strongest_harmonic_infrared_bands_[cm⁻¹,km/mol]": [[625, 61], [1185, 55], [1236, 64], [3004, 143], [3128, 60]], "atoms_Å": "Mn 0.000 0.000 0.000; O 1.664 -0.244 -0.890; C 2.754 0.578 -0.649; C 4.036 -0.254 -0.649; C 2.871 1.632 -1.753; C 2.624 1.192 0.766; N 1.254 1.588 1.131; C 1.063 1.511 2.575; C 0.919 2.935 0.680; H 4.172 -0.707 -1.631; H 4.919 0.351 -0.420; H 3.960 -1.056 0.087; H 3.662 2.358 -1.551; H 1.931 2.165 -1.899; H 3.097 1.129 -2.694; H 3.316 2.033 0.913; H 2.911 0.408 1.470; H 1.737 2.195 3.108; H 0.033 1.773 2.823; H 1.253 0.495 2.923; H 1.578 3.681 1.144; H -0.112 3.164 0.951; H 1.017 3.015 -0.399"}}, {"species": "dmamp", "name": "1-dimethylamino-2-methyl-2-propoxyl radical", "formula": "C6H14NO", "smiles": "CN(C)CC(C)(C)[O]", "spin": "doublet", "⟨S²⟩_in_ωB97M-V": 0.758}], "notes_on_the_results": {"doubts": ["Without the double hybrid the functionals' values of the reaction energy still span 55 kJ/mol, and no CCSD(T) decides between them."]}, "run_times": ["search over shapes, conformers and spins, with the learned potential OrbMol-v2, 3 runs (22 to 45 atoms): 70 to 1,035 s each on 4 vCPUs (AMD EPYC, Intel Xeon).", "PBE0-D3(BJ) relaxations and vibrations, in the DFT code (45 atoms): 14,035 s on 16 vCPUs (AMD EPYC).", "single points in four functionals, with PBE0's charges and bond orders, in the DFT code, 2 runs (45 atoms): 553 to 1,216 s each on 16 vCPUs (AMD EPYC).", "PBE0-D3(BJ) relaxations and vibrations, in the DFT code, 2 runs (22 to 23 atoms): 129 to 1,352 s each on 8 vCPUs (AMD EPYC).", "single points in four functionals, with PBE0's charges and bond orders, in the DFT code, 3 runs (22 to 23 atoms): 93 to 539 s each on 8 vCPUs (AMD EPYC).", "PBE0-D3(BJ) single points of the two unrelaxed fragments, in the DFT code (22 atoms): 13 s on 16 vCPUs (AMD EPYC)."]}